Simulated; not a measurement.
{"case": "Pt in place of Ti at the interface of TiGe₂(010) on Ge(001)", "method": "The results below are calculated by density functional theory, and not measured. Each follows the name of its functional. The learned potential PET-MAD relaxed 233 starting structures. From its lowest, undistorted sites and displacements of the best, r²SCAN in our DFT code (PAW, 500 eV, Gaussian smearing of 0.1 eV) relaxed 26 to 0.02 eV/Å on a shifted 3×3 k-mesh, and gave the listed sites' values on 5×5. The slab has a dipole correction. Its two ends are held, at the distance that PET-MAD's relaxation or else the clean cell gave, unless r²SCAN's stress across it was over 0.3 GPa and so reset that. HSE06, also in our DFT code, ran on the whole cell at r²SCAN's structures. Its value is its difference from r²SCAN on 2×2, added to r²SCAN's. Taking that on 2×2 with another shift instead moves the energies and shifts that are given by up to 0.03 eV. For 3 of HSE06's sites our DFT code warned that a state with a gap or unpaired electrons might lie lower, which wasn't pursued. Band edges are the bulk crystal's in the same functional, placed in the cell by the potential at its atoms. A site has spin only where a moment is given. Nothing has spin–orbit coupling.", "check_against_measurements": "This method failed its check against measurements: r²SCAN missed 14 segregation and partition energies at silicides and germanides by 0.46 eV (root mean square), against 0.28 eV for guessing zero, though nearly all of those rest on one study each and about half weren't at equilibrium. Its shifts at the lowest site missed 22 measured changes in the effective barrier, mostly at unknown densities of dopant, by 0.26 eV, against 0.29 eV for guessing no change, and had the right sign for only 11 of the 15 that were 0.1 eV or more. No measurement tested the segregation energy from the semiconductor's interior, which site is lowest, the barriers themselves, or any value in HSE06 or at the lower density.", "numerical_checks": "In 24 cases at contacts, r²SCAN single points in VASP came within 0.08 eV of our DFT code's for one segregation energy each and any shift, and a finer k-mesh moved those by up to 0.04 eV. A longer search found no lower site for that energy but for a form of Se in Si that only a dense sheet can take. A slab thinner by a fifth moved four dopants' energies at one contact by up to 0.07 eV from the semiconductor's interior and 0.13 eV from the metal's.", "limits": "This is one ordered interface at 0 K, with one dopant atom in each cell. It has no steps, dislocations, vacancies, clusters or second phases, which can dominate a real sample, and nothing tests whether so much of the dopant would dissolve.", "interface": "Calculated figures here are r²SCAN's, unless another method is named. TiGe₂ (C54, space group Fddd, with a = 8.62, b = 5.04 and c = 8.75 Å before straining) is laid with its (010) face on Ge(001), and its [1 0 0] direction along the semiconductor's [3 1 0]. The semiconductor has r²SCAN's own lattice, and the contact is strained to fit it, by +4.1% along that direction and +2.6% across it. That leaves it under a mean tension of 5.4 GPa, which a relaxed film lacks. That stress lowers a dopant's energy inside the contact by about 0.17 eV for each 5 Å³ that it adds, and does the opposite for one that shrinks the crystal. This orientation was picked because it fits a small cell, and needn't be the one in which a real film grows. The Ge ends in a plane of 5 Ge, with 1 bond between those atoms. The next plane has 2 Ge and 1 Ti, and the one over it 3 Ge and 2 Ti. At the interface, 3 Ge and 1 Ti lie off the contact's own sites, and are counted with it. The bonds from the semiconductor to the contact, up to 1.2 times the sum of the covalent radii, are 10 Ge–Ti of 2.63 to 3.35 Å and 5 Ge–Ge of 2.53 to 2.79 Å. The slab has 30 Å of the semiconductor under 16 Å of the contact. The contact's far face is held on the strained crystal's sites, and is covered by 2 hydrogen atoms, since it turned magnetic when bare. The clean slab is calculated without spin, though r²SCAN would give that face moments of up to 0.3 μB an atom. Hydrogen closes every bond of the semiconductor's far face. The learned potential PET-MAD searched over where each crystal ends and how the two lie, with single atoms of Ti and Ge added or removed, and r²SCAN relaxed 10 of its lowest structures. The lowest of those was taken. Short anneals with that potential then found no lower arrangement of the same atoms. The search may have missed a lower structure, and kept only abrupt ones, so any mixing or further reaction of the two crystals is left out. The structure wasn't compared with a measured one.", "definitions": "The segregation energy is that of the cell with Pt on the lowest site found at the interface, less that with it on the lowest found in one side's interior, both in place of Ti. It is negative where the dopant prefers the interface, which reaches from about 2.6 Å under the boundary to 3.3 Å over it. The boundary is the height at which Ge, below, meets TiGe₂. The energies in sites count from that lowest site at the interface. Every cell is neutral and has one dopant, so in an interior too the dopants form a sheet. Its carriers can pass to the other side, 1 to 2 nm away, so that reference isn't a bulk crystal's at a set Fermi level. The shift is the doped cell's barrier for electrons less the clean cell's, from the electrostatic potential at the deep atoms of each side, so that it includes any band bending in the first 1 to 2 nm. The barrier for holes changes by as much the other way. A barrier lies between the Fermi level and a band edge of bulk Ge, and is negative where the Fermi level is in that band. Pt was also tried in place of Ge or as an interstitial, with DFT only where the potential put that near the lowest. Sites that replace different atoms are compared at the chemical potentials that the crystals Ge and TiGe₂ set.", "warnings": ["In r²SCAN the fit leaves TiGe₂ under a mean tension of 5.4 GPa, which can move a misfitting dopant's energy there by tenths of an eV from a relaxed film's.", "There is no value at a lower density, so how far the results are from a lone dopant's is untested.", "Some of these results are doubtful; see the notes after them."], "dopant_density_in_1e14_per_cm2": 1.24, "segregation_energy_eV": {"from the interior of TiGe₂": {"r2SCAN": -1.81, "HSE06": -1.75}}, "electron_barrier_shift_eV": {"r2SCAN": 0.02, "HSE06": 0.03}, "lowest_site_at_the_interface": {"relaxed_in": "r2SCAN", "place": "the first atomic layer of TiGe₂", "sort": "in place of Ti", "height_over_the_boundary_A": 0.9, "neighbours": "6 Ge at 2.43 to 2.69 Å and 2 Ti at 2.82 to 3.04 Å", "replaces_atom": 152, "moved_off_that_site_A": 0.6}, "barriers_eV": {"r2SCAN": {"clean": {"for electrons": 0.32, "for holes": 0.03}, "doped": {"for electrons": 0.34, "for holes": 0.01}}, "HSE06": {"clean": {"for electrons": 0.59, "for holes": 0.16}, "doped": {"for electrons": 0.62, "for holes": 0.13}}}, "over_all_sorts_of_site_in_r2SCAN": {"lowest_sort": {"at the interface": "as an interstitial", "inside Ge": "in place of Ge", "inside TiGe₂": "in place of Ge"}, "segregation_energy_eV": {"from the interior of Ge": -1.96, "from the interior of TiGe₂": -1.16}, "electron_barrier_shift_eV": 0.02}, "sites": [{"relaxed_in": "r2SCAN", "place": "the interior of Ge", "sort": "in place of Ge", "height_over_the_boundary_A": -16.2, "neighbours": "4 Ge at 2.40 Å", "replaces_atom": 49, "counts_as_the_interface": false, "energy_eV": {"r2SCAN": 1.85}, "raises_the_upper_ends_levels_against_the_lowers_by_eV": {"r2SCAN": 0.16}}, {"relaxed_in": "r2SCAN", "place": "the interface", "sort": "as an interstitial", "height_over_the_boundary_A": 0.8, "neighbours": "5 Ge at 2.45 to 2.60 Å and 3 Ti at 2.87 to 3.31 Å", "largest_move_of_another_atom_A": 0.7, "counts_as_the_interface": true, "energy_eV": {"r2SCAN": -0.11, "HSE06": -0.01}, "electron_barrier_shift_eV": {"r2SCAN": 0.02, "HSE06": 0.04}}, {"relaxed_in": "r2SCAN", "place": "the first atomic layer of TiGe₂", "sort": "in place of Ti", "height_over_the_boundary_A": 0.9, "neighbours": "6 Ge at 2.43 to 2.69 Å and 2 Ti at 2.82 to 3.04 Å", "replaces_atom": 152, "moved_off_that_site_A": 0.6, "counts_as_the_interface": true, "energy_eV": {"r2SCAN": 0.0, "HSE06": 0.0}, "electron_barrier_shift_eV": {"r2SCAN": 0.02, "HSE06": 0.03}}, {"relaxed_in": "r2SCAN", "place": "the second atomic layer of TiGe₂", "sort": "in place of Ti", "height_over_the_boundary_A": 1.4, "neighbours": "8 Ge at 2.55 to 3.10 Å and 2 Ti at 3.37 to 3.44 Å", "replaces_atom": 136, "counts_as_the_interface": true, "energy_eV": {"r2SCAN": 0.54}, "electron_barrier_shift_eV": {"r2SCAN": -0.05}}, {"relaxed_in": "r2SCAN", "place": "the third atomic layer of TiGe₂", "sort": "in place of Ti", "height_over_the_boundary_A": 2.8, "neighbours": "8 Ge at 2.60 to 3.12 Å and 3 Ti at 3.23 to 3.36 Å", "replaces_atom": 137, "counts_as_the_interface": true, "energy_eV": {"r2SCAN": 0.73}, "electron_barrier_shift_eV": {"r2SCAN": -0.01}}, {"relaxed_in": "r2SCAN", "place": "the third atomic layer of TiGe₂", "sort": "in place of Ti", "height_over_the_boundary_A": 3.1, "neighbours": "8 Ge at 2.58 to 3.21 Å and 4 Ti at 3.17 to 3.50 Å", "replaces_atom": 122, "moved_off_that_site_A": 0.4, "counts_as_the_interface": true, "energy_eV": {"r2SCAN": 0.63}, "electron_barrier_shift_eV": {"r2SCAN": 0.05}}, {"relaxed_in": "r2SCAN", "place": "the interior of TiGe₂", "sort": "in place of Ge", "height_over_the_boundary_A": 7.6, "neighbours": "5 Ge at 2.57 to 2.75 Å and 5 Ti at 2.76 to 3.09 Å", "replaces_atom": 155, "counts_as_the_interface": false, "energy_eV": {"r2SCAN": 1.05}}, {"relaxed_in": "r2SCAN", "place": "the interior of TiGe₂", "sort": "in place of Ti", "height_over_the_boundary_A": 7.8, "neighbours": "10 Ge at 2.61 to 3.19 Å and 4 Ti at 3.31 to 3.54 Å", "replaces_atom": 153, "counts_as_the_interface": false, "energy_eV": {"r2SCAN": 1.81, "HSE06": 1.75}}], "change_in_an_electrons_potential_energy": {"about": "In r²SCAN, with the dopant on that lowest site: the median over the other atoms in slices of 4 Å, against the deep atoms of Ge.", "height_over_the_boundary_A": [-30, -26, -22, -18, -14, -10, -6, -2, 2, 6, 10, 14, 16], "eV": [0.0, 0.0, 0.0, 0.0, 0.0, 0.0, 0.0, -0.01, -0.08, -0.02, -0.02, -0.02, -0.02]}, "structures": {"about": "Cartesian positions in Å, both relaxed in r²SCAN. The doped one has the lowest site at the interface, and began from PET-MAD's relaxed structure. Atoms count from 1.", "cell": [[4.013, 8.0261, 0.0], [-8.0261, 4.013, 0.0], [0.0, 0.0, 62.6344]], "boundary_z": 38.1, "held_atoms": [1, 2, 8, 9, 15, 16, 22, 23, 29, 30, 36, 37, 38, 39, 40, 41, 42, 43, 44, 45, 169, 172, 173, 174, 175, 176, 193, 196, 197, 198, 199, 200, 201, 202], "clean": ["Ge -4.317 3.997 7.883", "Ge -3.966 6.003 9.213", "Ge -1.964 1.995 10.626", "Ge -2.014 4.001 12.040", "Ge 4.006 8.014 13.456", "Ge -0.001 1.995 14.873", "Ge -2.007 10.021 16.292", "Ge -4.317 8.010 7.883", "Ge -3.966 10.017 9.213", "Ge -1.964 6.008 10.626", "Ge -2.014 8.014 12.040", "Ge -0.007 4.001 13.456", "Ge -0.001 6.008 14.874", "Ge -6.020 6.008 16.291", "Ge 3.709 8.010 7.883", "Ge 0.047 1.990 9.213", "Ge -1.964 10.021 10.626", "Ge -6.027 4.001 12.040", "Ge -0.007 8.014 13.456", "Ge -0.001 10.021 14.874", "Ge 2.006 6.008 16.291", "Ge -0.304 3.997 7.883", "Ge 0.047 6.003 9.213", "Ge -5.977 6.008 10.626", "Ge 1.999 4.001 12.040", "Ge -4.020 4.001 13.456", "Ge -4.014 6.008 14.874", "Ge -2.007 1.995 16.292", "Ge -0.304 8.010 7.883", "Ge -3.966 1.990 9.213", "Ge 2.049 6.008 10.626", "Ge 1.999 8.014 12.040", "Ge -4.020 8.014 13.456", "Ge -4.014 10.021 14.874", "Ge -2.007 6.008 16.291", "H -5.823 3.997 7.619", "H -3.665 3.997 6.500", "H -3.666 8.010 6.500", "H -5.823 8.010 7.619", "H 2.203 8.009 7.619", "H -7.678 3.997 6.500", "H 0.348 3.996 6.500", "H -1.811 3.996 7.618", "H -1.810 8.010 7.618", "H 0.349 8.010 6.500", "Ge -6.020 4.001 17.710", "Ge 0.000 8.014 19.128", "Ge 0.000 10.021 20.545", "Ge 2.007 6.007 21.965", "Ge 2.007 8.015 23.382", "Ge -4.010 8.015 24.800", "Ge -4.016 10.021 26.219", "Ge -2.008 6.006 27.638", "Ge -2.018 8.019 29.048", "Ge 0.001 4.002 30.498", "Ge -6.020 8.014 17.710", "Ge -4.013 4.002 19.128", "Ge -4.013 6.008 20.547", "Ge -2.007 1.995 21.964", "Ge -2.006 4.001 23.383", "Ge -4.014 12.027 24.801", "Ge 0.003 1.993 26.221", "Ge -2.008 10.024 27.632", "Ge -6.008 4.004 29.050", "Ge -0.017 8.014 30.459", "Ge 2.006 8.014 17.710", "Ge -4.014 8.014 19.128", "Ge -4.013 10.020 20.546", "Ge -2.005 6.008 21.965", "Ge -2.003 8.015 23.383", "Ge 0.000 4.000 24.803", "Ge 0.001 6.005 26.223", "Ge -6.013 6.011 27.638", "Ge -6.019 8.008 29.071", "Ge -4.001 3.992 30.476", "Ge -2.007 4.001 17.709", "Ge -4.013 12.027 19.128", "Ge 0.000 1.995 20.546", "Ge -2.005 10.020 21.964", "Ge -6.020 4.000 23.383", "Ge 0.003 8.013 24.804", "Ge 0.003 10.022 26.220", "Ge 2.006 6.001 27.644", "Ge 2.003 8.010 29.054", "Ge -4.011 8.012 30.490", "Ge -2.007 8.014 17.710", "Ge 0.000 4.001 19.128", "Ge 0.001 6.008 20.546", "Ge -6.020 6.007 21.965", "Ge -6.019 8.014 23.384", "Ge -4.013 4.001 24.800", "Ge -4.011 6.009 26.216", "Ge -2.003 1.994 27.640", "Ge -1.997 4.001 29.061", "Ge -4.005 12.033 30.455", "Ge -0.012 6.030 31.899", "Ge -6.019 6.008 33.293", "Ge 2.021 4.071 34.597", "Ge -4.032 3.972 36.150", "Ge -4.679 6.112 37.391", "Ge -0.001 10.005 31.891", "Ge 2.011 6.103 33.287", "Ge 2.022 8.025 34.861", "Ge -4.071 8.090 36.052", "Ge -3.947 9.937 37.687", "Ge -3.998 5.991 31.902", "Ge -2.025 1.942 33.332", "Ge -1.991 3.926 34.753", "Ge -7.962 3.998 36.287", "Ge 0.751 2.034 37.564", "Ge -4.007 10.044 31.882", "Ge -2.000 5.974 33.351", "Ge -2.002 8.006 34.742", "Ge 0.090 3.965 36.077", "Ge -0.496 5.888 37.532", "Ge -0.013 1.975 31.902", "Ge -2.004 10.008 33.308", "Ge -6.051 3.995 34.725", "Ge -0.050 8.008 36.244", "Ge -0.344 10.064 37.753", "Ti -0.014 3.881 39.415", "Ti -3.162 2.598 40.757", "Ge -3.361 7.160 39.473", "Ge -5.125 4.193 39.696", "Ge -3.938 11.233 40.814", "Ge -6.399 6.238 40.622", "Ti 1.880 7.693 42.160", "Ti -1.082 6.689 43.173", "Ge -5.523 3.022 42.038", "Ge -2.810 8.366 42.038", "Ge -5.832 7.307 43.230", "Ge -4.474 9.988 43.286", "Ti -0.130 3.659 44.441", "Ge -3.470 6.980 44.469", "Ge -4.815 4.372 44.485", "Ti -2.197 9.710 39.639", "Ti -5.111 8.637 40.775", "Ge 2.001 8.142 39.625", "Ge 1.743 5.841 38.697", "Ge -1.727 5.338 40.879", "Ge -0.437 8.145 40.802", "Ti -4.151 5.683 41.913", "Ti -7.201 4.676 43.215", "Ge 0.620 5.046 41.954", "Ge -0.767 2.286 41.853", "Ge 0.185 9.393 43.241", "Ge -2.478 3.963 43.213", "Ti -2.136 9.692 44.517", "Ge -1.471 0.998 44.505", "Ge 1.209 6.349 44.527", "Ge -1.886 2.265 38.481", "Ti -2.751 4.735 38.621", "Ti -3.149 2.679 45.737", "Ge -3.812 11.367 45.736", "Ge -6.510 6.018 45.738", "Ti 1.873 7.686 46.969", "Ti -1.136 6.676 48.206", "Ge -5.481 3.017 46.973", "Ge -2.818 8.325 46.977", "Ge -5.819 7.342 48.217", "Ge -4.470 10.018 48.205", "Ti -0.133 3.666 49.464", "Ti -3.140 2.665 50.707", "Ge -3.474 6.982 49.465", "Ge -4.813 4.366 49.461", "Ge -3.784 11.350 50.739", "Ge -6.511 6.014 50.738", "Ti 1.876 7.683 51.925", "Ti -1.133 6.675 53.171", "Ge -5.412 3.094 51.994", "Ge -2.873 8.256 52.000", "Ge -5.812 7.353 53.171", "Ge -4.481 10.014 53.172", "Ti -0.128 3.669 54.413", "Ge -3.476 7.004 54.413", "Ge -4.807 4.343 54.413", "Ti -5.145 8.658 45.739", "Ge -1.781 5.321 45.715", "Ge -0.474 8.031 45.747", "Ti -4.140 5.678 46.951", "Ti -7.155 4.675 48.215", "Ge 0.546 5.006 46.987", "Ge -0.812 2.326 46.987", "Ge 0.191 9.363 48.213", "Ge -2.468 4.010 48.212", "Ti -2.142 9.683 49.463", "Ti -5.145 8.686 50.708", "Ge -1.475 0.959 49.459", "Ge 1.210 6.379 49.458", "Ge -1.776 5.330 50.738", "Ge -0.495 8.020 50.738", "Ti -4.143 5.674 51.929", "Ti -7.153 4.669 53.171", "Ge 0.606 5.098 51.992", "Ge -0.866 2.237 51.996", "Ge 0.208 9.360 53.171", "Ge -2.475 3.995 53.172", "Ti -2.135 9.689 54.413", "Ge -1.470 0.984 54.413", "Ge 1.213 6.350 54.413", "H -0.134 3.675 56.134", "H -2.142 9.676 56.134"], "doped": ["Ge -4.317 3.997 7.724", "Ge -3.966 6.003 9.054", "Ge -1.969 1.970 10.468", "Ge -2.043 3.971 11.883", "Ge 3.970 7.968 13.302", "Ge -0.054 1.942 14.721", "Ge -2.067 9.952 16.140", "Ge -4.317 8.010 7.724", "Ge -3.966 10.017 9.054", "Ge -1.969 5.983 10.468", "Ge -2.043 7.984 11.883", "Ge -0.043 3.955 13.302", "Ge -0.054 5.955 14.721", "Ge -6.080 5.939 16.140", "Ge 3.709 8.010 7.724", "Ge 0.047 1.990 9.053", "Ge -1.970 9.996 10.469", "Ge -6.057 3.971 11.883", "Ge -0.043 7.968 13.302", "Ge -0.054 9.968 14.721", "Ge 1.946 5.938 16.140", "Ge -0.304 3.997 7.723", "Ge 0.047 6.003 9.053", "Ge -5.983 5.983 10.468", "Ge 1.970 3.971 11.883", "Ge -4.056 3.955 13.302", "Ge -4.067 5.955 14.721", "Ge -2.067 1.925 16.140", "Ge -0.304 8.010 7.723", "Ge -3.966 1.990 9.054", "Ge 2.043 5.983 10.468", "Ge 1.969 7.984 11.883", "Ge -4.056 7.968 13.301", "Ge -4.067 9.968 14.721", "Ge -2.067 5.939 16.140", "H -5.823 3.997 7.459", "H -3.665 3.997 6.341", "H -3.666 8.010 6.341", "H -5.823 8.010 7.460", "H 2.203 8.009 7.460", "H -7.678 3.997 6.341", "H 0.348 3.996 6.341", "H -1.811 3.996 7.459", "H -1.810 8.010 7.458", "H 0.349 8.010 6.341", "Ge -6.098 3.926 17.560", "Ge -0.085 7.923 18.979", "Ge -0.103 9.924 20.399", "Ge 1.897 5.893 21.818", "Ge 1.879 7.893 23.238", "Ge -4.146 7.879 24.658", "Ge -4.166 9.877 26.081", "Ge -2.167 5.849 27.501", "Ge -2.184 7.848 28.922", "Ge -0.185 3.834 30.357", "Ge -6.099 7.939 17.560", "Ge -4.098 3.910 18.980", "Ge -4.116 5.910 20.400", "Ge -2.116 1.880 21.820", "Ge -2.134 3.881 23.240", "Ge -4.148 11.888 24.659", "Ge -0.153 1.850 26.078", "Ge -2.162 9.858 27.497", "Ge -6.185 3.833 28.912", "Ge -0.182 7.834 30.345", "Ge 1.928 7.939 17.560", "Ge -4.098 7.922 18.980", "Ge -4.116 9.923 20.399", "Ge -2.115 5.894 21.820", "Ge -2.132 7.896 23.240", "Ge -0.133 3.864 24.661", "Ge -0.153 5.865 26.082", "Ge -6.178 5.846 27.495", "Ge -6.208 7.844 28.917", "Ge -4.194 3.806 30.350", "Ge -2.086 3.926 17.559", "Ge -4.098 11.936 18.980", "Ge -0.103 1.897 20.400", "Ge -2.115 9.907 21.819", "Ge -6.147 3.881 23.240", "Ge -0.132 7.878 24.661", "Ge -0.148 9.879 26.080", "Ge 1.847 5.849 27.503", "Ge 1.831 7.854 28.921", "Ge -4.208 7.824 30.328", "Ge -2.086 7.939 17.560", "Ge -0.086 3.909 18.979", "Ge -0.104 5.910 20.399", "Ge -6.129 5.893 21.820", "Ge -6.147 7.894 23.239", "Ge -4.147 3.865 24.660", "Ge -4.164 5.868 26.078", "Ge -2.162 1.840 27.504", "Ge -2.182 3.842 28.929", "Ge -4.181 11.852 30.323", "Ge -0.186 5.841 31.789", "Ge -6.231 5.831 33.174", "Ge 1.851 3.840 34.582", "Ge -4.301 3.679 35.838", "Ge -4.351 5.614 37.298", "Ge -0.208 9.818 31.784", "Ge 1.840 5.854 33.198", "Ge 1.813 7.806 34.719", "Ge -4.257 7.809 36.125", "Ge -4.055 9.755 37.701", "Ge -4.218 5.814 31.756", "Ge -2.200 1.742 33.194", "Ge -2.221 3.761 34.555", "Ge -8.197 3.780 36.182", "Ge 0.087 1.889 37.493", "Ge -4.221 9.835 31.724", "Ge -2.219 5.802 33.183", "Ge -2.266 7.788 34.627", "Ge -0.171 3.802 35.932", "Ge -0.551 5.737 37.410", "Ge -0.202 1.805 31.754", "Ge -2.256 9.789 33.167", "Ge -6.334 3.786 34.537", "Ge -0.275 7.815 36.062", "Ge -0.502 9.838 37.446", "Ti -0.012 3.754 39.382", "Ti -3.076 2.731 40.783", "Ge -3.032 7.347 39.608", "Ge -4.973 4.329 39.440", "Ge -3.865 11.368 40.736", "Ge -6.194 6.338 40.470", "Ti 1.953 7.775 42.147", "Ti -0.979 6.799 43.193", "Ge -5.437 3.134 42.006", "Ge -2.737 8.465 42.066", "Ge -5.769 7.304 43.176", "Ge -4.373 10.108 43.249", "Ti -0.025 3.722 44.431", "Ge -3.403 7.038 44.451", "Ge -4.723 4.451 44.479", "Ti -2.107 9.861 39.556", "Ti -5.017 8.760 40.685", "Ge 1.960 8.212 39.585", "Ge 1.622 5.853 38.720", "Ge -1.545 5.235 41.130", "Ge -0.395 8.253 40.792", "Ti -4.048 5.742 41.894", "Ti -7.117 4.731 43.214", "Ge 0.805 5.164 41.975", "Ge -0.657 2.256 41.755", "Ge 0.246 9.478 43.235", "Ge -2.412 3.908 43.242", "Ti -2.057 9.776 44.504", "Ge -1.405 1.050 44.499", "Ge 1.293 6.420 44.527", "Ge -2.236 2.414 38.309", "Pt -2.477 5.033 38.892", "Ti -3.090 2.720 45.742", "Ge -3.739 11.425 45.738", "Ge -6.443 6.077 45.736", "Ti 1.941 7.745 46.961", "Ti -1.095 6.717 48.202", "Ge -5.420 3.065 46.975", "Ge -2.765 8.377 46.965", "Ge -5.772 7.379 48.213", "Ge -4.423 10.063 48.201", "Ti -0.087 3.703 49.458", "Ti -3.118 2.687 50.704", "Ge -3.432 7.024 49.457", "Ge -4.775 4.401 49.460", "Ge -3.756 11.369 50.737", "Ge -6.485 6.036 50.738", "Ti 1.901 7.700 51.922", "Ti -1.133 6.675 53.171", "Ge -5.396 3.110 51.990", "Ge -2.856 8.275 51.997", "Ge -5.812 7.353 53.171", "Ge -4.481 10.014 53.172", "Ti -0.128 3.669 54.413", "Ge -3.476 7.004 54.413", "Ge -4.807 4.343 54.413", "Ti -5.089 8.709 45.721", "Ge -1.710 5.384 45.700", "Ge -0.416 8.084 45.742", "Ti -4.075 5.728 46.940", "Ti -7.112 4.715 48.208", "Ge 0.606 5.056 46.983", "Ge -0.756 2.381 46.983", "Ge 0.239 9.394 48.217", "Ge -2.422 4.054 48.207", "Ti -2.096 9.719 49.455", "Ti -5.122 8.710 50.705", "Ge -1.431 0.998 49.458", "Ge 1.247 6.411 49.457", "Ge -1.752 5.350 50.733", "Ge -0.468 8.042 50.739", "Ti -4.116 5.693 51.926", "Ti -7.153 4.669 53.171", "Ge 0.623 5.115 51.988", "Ge -0.851 2.254 51.998", "Ge 0.208 9.360 53.171", "Ge -2.475 3.995 53.172", "Ti -2.135 9.689 54.413", "Ge -1.470 0.984 54.413", "Ge 1.213 6.350 54.413", "H -0.134 3.675 56.134", "H -2.142 9.676 56.134"]}, "notes_on_the_results": {"warnings": ["At the interface r²SCAN puts Pt 0.11 eV lower as an interstitial, so the main values aren't those of its lowest site.", "In r²SCAN the Fermi level of the clean and doped cells lies at or past a band edge of Ge. Carriers then limit the shift, which depends on the method's gap and the slab's thickness.", "Inside TiGe₂, r²SCAN puts Pt 0.76 eV lower in place of Ge, so the main value from there isn't counted from its lowest site."]}, "run_times": ["r²SCAN relaxation in our DFT code, 35 runs (202 to 203 atoms): 466 to 1,341 s each on 32 vCPUs (AMD EPYC).", "search of the dopant's sites with the learned potential PET-MAD (202 atoms): 919 s on 16 vCPUs (AMD EPYC).", "r²SCAN single point in our DFT code, 10 runs (2 to 203 atoms): 5 to 332 s each on 16 vCPUs (AMD EPYC).", "r²SCAN single point in our DFT code, 10 runs (202 to 203 atoms): 319 to 1,155 s each on 32 vCPUs (AMD EPYC).", "HSE06 single point in our DFT code, 8 runs (202 to 203 atoms): 506 to 845 s each on 60 vCPUs (AMD EPYC, Intel Xeon).", "HSE06 single point in our DFT code (2 atoms): 7 s on 16 vCPUs (AMD EPYC).", "HSE06 single point in our DFT code (6 atoms): 132 s on 16 vCPUs (AMD EPYC).", "r²SCAN band edges of a bulk crystal in our DFT code, 2 runs (2 atoms): 6 to 7 s each on 16 vCPUs (AMD EPYC).", "HSE06 band edges of a bulk crystal in our DFT code (2 atoms): 9 s on 16 vCPUs (AMD EPYC)."]}